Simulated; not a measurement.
{"formula": "ScGa2Al3", "space_group": "C2/c", "property": "Bader charges", "method": {"name": "r²SCAN, with Bader's analysis of the density", "program": "our DFT code", "known_error": "In our tests on over 100 crystals, our DFT code's and VASP's mean charges of an element differed by 0.01 e in the median, and by about 0.3 e at most, in perchlorates, where our DFT code's match a calculation with all the electrons."}, "notes": ["Sites are numbered by element in the order of the structure's list, and are given only where an element's atoms differ by 0.05 e or more.", "A Bader charge is not an oxidation state: in a salt it's usually smaller, and in an alloy it also counts how the atoms share the space.", "Our own script averages the atoms' charges, and gives any maximum of the density on a bond between two like atoms of a non-metal or metalloid to those atoms.", "Electrons between the atoms, as in an electride, count as an atom's unless the density has a maximum there."], "values": {"mean_charges_e": {"Sc": 1.36, "Ga": -1.07, "Al": 0.26}, "charges_of_unlike_sites_e": {"Al1": 0.17, "Al2": 0.31}, "mean_basin_volumes_Å3": {"Sc": 11.5, "Ga": 21.6, "Al": 15.6}}, "structure": {"cell": {"a": 5.689, "b": 9.18, "c": 7.792, "beta": 90.55}, "sites": [["Sc", "4e", 0, 0.1175, 0.25], ["Ga", "8f", 0.2473, 0.3728, 0.4185], ["Al", "4e", 0, 0.6164, 0.25], ["Al", "8f", 0.2395, 0.3726, 0.0854]], "relaxed_in": "r²SCAN", "starting_structure": "a calculated one from the Alexandria database"}, "ground_state": {"method": "r²SCAN", "program": "our DFT code", "energy_above_hull_meV_per_atom": 71, "magnetic_order": "none"}, "run_times": {"this_property": ["Our DFT code, r²SCAN single point with Bader charges (12 atoms, 420 k-points): 6 s on 16 vCPUs (AMD EPYC)."]}}